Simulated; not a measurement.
{"formula": "Tl3TaS4", "space_group": "I-43m", "property": "relaxed structure and ground state", "method": {"name": "optB86b-vdW", "program": "VASP 6.6.1", "in_general": "The crystal is relaxed with density functional theory in VASP, a plane-wave PAW code, using optB86b-vdW, a nonlocal van der Waals functional, with spin. DFT starts from a learned potential's guess (PET-MAD or PET-OMat) where that lies near the starting structure, and from the starting structure too where the guess goes far. A few collinear magnetic orders are tried wherever a moment survives, and the relaxation keeps the starting symmetry unless such an order lowers it. All this is at 0 K, for perfectly ordered crystals, without zero-point energy, spin–orbit coupling or a Hubbard U. VASP gives the energies, forces and stresses, and our own optimiser moves the atoms and the cell, with the stress corrected for the finite cutoff.", "caveats": ["Spin–orbit coupling, which is left out, may narrow this gap. In our tests on 202 insulators with thallium, pooled over methods from PBE and r²SCAN to hybrids and G₀W₀, it took 0.15 eV off the gap in the median, and up to 1.0."]}, "structure": {"cell": {"a": 7.672}, "sites": [["Tl", "6b", 0, 0.5, 0.5], ["Ta", "2a", 0, 0, 0], ["S", "8c", 0.1721, 0.1721, 0.1721]], "relaxed_in": "optB86b-vdW", "starting_structure": "a measured one from the Crystallography Open Database", "before_relaxation": {"space_group": "I-43m", "cell": {"a": 7.67}, "sites": [["Tl", "6b", 0, 0.5, 0.5], ["Ta", "2a", 0, 0, 0], ["S", "8c", 0.18, 0.18, 0.18]]}}, "values": {"volume_Å3_per_atom": 28.22, "density_g_per_cm3": 6.78, "formation_energy_eV_per_atom": -0.706, "band_gap_eV": 2.48, "least_direct_gap_eV": 2.54, "magnetic_order": "none"}, "measured": ["Measured at an unlisted temperature: a = 7.670 Å (Crevecoeur, Acta Crystallographica 17, 757, 1964; COD 2310548). The relaxed volume is 0.1% larger. In the measured cell, the relaxed fractional coordinates put every atom within 0.11 Å of its measured place. One Ta atom's 4 nearest S in the measured crystal lie at a mean of 2.39 Å, and in the relaxed one the same atoms lie at a mean of 2.29 Å. Either the calculation or the measurement may be at fault, since published coordinates are often much less sure than the cell."], "notes_on_the_results": {"notes": ["Relaxed Tl₃TaS₄: space group I-43m, 8 atoms in the primitive cell, 28.22 Å³ per atom, 6.78 g/cm³", "Neighbours: Tl has 4 S at 3.13 Å [TlS₄, with angles of 73 and 130°]. Ta has 4 S at 2.29 Å [TaS₄ tetrahedron]. S has 1 Ta at 2.29 Å and 3 Tl at 3.13 Å. The shortest Tl–Tl distance is 3.84 Å and Tl–Ta 3.84 Å.", "Formation energy: −0.706 eV per atom, from hcp Tl (space group P6_3/mmc), bcc Ta (space group Im-3m) and orthorhombic S₈ (space group Fddd).", "Magnetism: no moments survive from a start with parallel spins.", "Band gap (optB86b-vdW): 2.48 eV, indirect, from N to H. The least direct gap is 2.54 eV, at N. Spin–orbit coupling, which is left out, may narrow this gap. In our tests on 202 insulators with thallium, pooled over methods from PBE and r²SCAN to hybrids and G₀W₀, it took 0.15 eV off the gap in the median, and up to 1.0."]}, "run_times": {"this_calculation": ["VASP, optB86b-vdW single point (8 atoms, 3×3×3 k-mesh, spin-polarised, light settings): 36 s on 16 vCPUs (AMD EPYC).", "The learned potential PET-OMat, finite-difference Hessian to precondition DFT's relaxation, 2 runs (8 atoms): 9 to 13 s each on 4 vCPUs (AMD EPYC).", "VASP, optB86b-vdW relaxation, 2 runs (8 atoms): 92 s (3×3×3 k-mesh, 4 steps) and 95 s (5×5×5 k-mesh, 3 steps) on 16 vCPUs.", "VASP, optB86b-vdW single point with band energies (8 atoms, 4×4×4 k-mesh, bands at 71 k-points): 1.8 min on 16 vCPUs (AMD EPYC).", "Together these used 90 vCPU-minutes."]}}